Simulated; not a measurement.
{"formula": "Tl2CeNpO6", "space_group": "Fm-3m", "property": "orbital make-up of the electronic states", "method": {"name": "r²SCAN+U (U = 1 eV on Ce and 1 eV on Np), with Löwdin's projections of the states", "program": "dft", "known_error": "We haven't tested it with a U on an f shell, and without a U another choice of orbitals often changes a share by 10 to 60% of itself, and typically moves a centre by 0.1 eV, or by 0.3 for an early metal's d and 0.7 for a metal's p."}, "notes": ["The DFT code projects the states on free atoms' orbitals, made orthogonal by Löwdin's method, and our own script averages over energy, so counts and shares are approximate.", "A shell's centre is the mean energy of the middle 80% of its filled states, over all its element's atoms, and its marks are the means around their 10% and 90% points. Its count includes its share of the bonds, so a formally empty shell has one too.", "What a shell has below the lowest energy that is counted, as in the 2s bands of N, O and F, is left out, so its count can be short.", "Energies are from the valence-band top, and states are counted down to −12 eV, or −17 for Tl 6s. A shell may have gaps between its marks, so its centre is a mean and needn't be a level. Weight in a distant band can pull a mark far out, and the centre too.", "The U lowers the filled states of the shell that it acts on and raises the empty ones, so these figures depend on its size.", "In reality the 5f states of Np are much changed by spin–orbit coupling and by correlation, which are left out, so their figures are only a rough guide.", "The shares of the highest filled and the lowest empty state are means over any states that are degenerate with them. Those within 0.3 eV can differ, since a flatter band nearby can outweigh that state.", "The rest of the states lies in shells that aren't named, such as most elements' outer s, or in no orbital, as between the atoms. Most metals' empty p shells aren't projected on, so their neighbours' counts and shares take in part of that weight.", "The d shells of Ce and Np are wide enough to take in part of the neighbours' states, so their weight in the filled states can be too high.", "These states are calculated without spin–orbit coupling, which would split Ce 4f and Tl 6p.", "The remaining notes are on the crystal's structure and ground state.", "The ground state's moments on neptunium are the spins alone, without the orbital moments that spin–orbit coupling brings. The real moments on neptunium, and their order, may be quite different, or they may vanish.", "In our tests on UO₂, CeO₂ and CeF₃, the gap in r²SCAN+U was about 1 to 3 eV too narrow (against the measured gaps in Chen and Kaltsoyannis, J. Phys. Chem. C 126, 11426, 2022; Lukens et al., Chemical Science, 2023; and Itoh et al., Journal of Luminescence, 2009).", "With spin–orbit coupling a gap in r²SCAN+U is usually too narrow, so it needn't be nearer the real one than the gap without.", "r²SCAN+U can choose the wrong magnetic order, or give one to a crystal that really has none."], "caution": "The crystal's structure or ground state is in some doubt; see the notes after the results.", "structure": {"cell": {"a": 8.668}, "sites": [["Tl", "8c", 0.25, 0.25, 0.25], ["Ce", "4a", 0, 0, 0], ["Np", "4b", 0.5, 0.5, 0.5], ["O", "24e", 0.2607, 0, 0]], "relaxed_in": "r²SCAN+U (U = 1 eV on Ce and 1 eV on Np)", "starting_structure": "a calculated one from the Alexandria database"}, "values": {"filled_shells": {"Tl 6s": {"electrons_per_atom": 1.8, "centre_eV": -2.86, "lower_mark_eV": -5.1, "upper_mark_eV": -0.5}, "Tl 6p": {"electrons_per_atom": 0.5, "centre_eV": -2.76, "lower_mark_eV": -4.3, "upper_mark_eV": -1.1}, "Ce 5d": {"electrons_per_atom": 1.4, "centre_eV": -3.44, "lower_mark_eV": -5.0, "upper_mark_eV": -1.6}, "Ce 4f": {"electrons_per_atom": 0.9, "centre_eV": -1.79, "lower_mark_eV": -3.2, "upper_mark_eV": -0.7}, "Np 6d": {"electrons_per_atom": 1.7, "centre_eV": -3.82, "lower_mark_eV": -5.1, "upper_mark_eV": -2.5}, "Np 5f": {"electrons_per_atom": 3.5, "centre_eV": -1.81, "lower_mark_eV": -3.2, "upper_mark_eV": -0.8}, "O 2p": {"electrons_per_atom": 4.6, "centre_eV": -2.27, "lower_mark_eV": -4.1, "upper_mark_eV": -0.9}}, "shares_within_0.3_eV_of_the_valence_band_top_percent": {"O 2p": 56, "Tl 6s": 32, "Ce 4f": 6, "Tl 6p": 1, "Np 5f": 1, "the rest": 3}, "shares_within_0.3_eV_of_the_conduction_band_bottom_percent": {"Ce 4f": 88, "Np 5f": 9, "O 2p": 2, "the rest": 1}, "shares_of_the_highest_filled_state_percent": {"O 2p": 58, "Tl 6s": 31, "Ce 4f": 8, "Np 5f": 1, "the rest": 3}, "shares_of_the_lowest_empty_state_percent": {"Ce 4f": 99, "Tl 6p": 1}}, "ground_state": {"method": "r²SCAN+U", "program": "dft", "energy_above_hull_meV_per_atom": 59, "magnetic_order": "antiferromagnetic"}, "notes_on_the_results": {"notes": ["The remaining notes are on the crystal's structure and ground state.", "The electrons with a U may settle in several states, and this is the lowest that a search found in this cell."]}, "run_times": {"this_property": ["r²SCAN+U single point with density of states (20 atoms, 5×5×5 k-mesh, 11×11×11 k-mesh for the density of states, spin-polarised): 2.8 min on 16 vCPUs (Intel Xeon)."]}}